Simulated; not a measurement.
{"formula": "Rb3Sn2Br4Cl3", "space_group": "Imm2", "property": "effective masses", "method": {"name": "r²SCAN+rVV10 without spin–orbit coupling or phonons, as the bare bands' conductivity masses, averaged over each edge's carriers at 300 K", "program": "The DFT code and BoltzTraP2 26.3.1", "known_error": "In our tests against HSE06 with spin–orbit coupling, r²SCAN's mean masses were 8% off for the electrons of 12 semiconductors and 13% off for the holes of nine, which were mostly too light."}, "notes": ["A carrier's mass is the harmonic mean over directions.", "The distance to the next band is the least at one k-point, among the states within 0.1 eV of the edge.", "Spin–orbit coupling on its heavy atoms can change the masses markedly.", "Values are capped at 50 mₑ. A heavier mass is only rough, and the interpolation's noise can make it far too light.", "Coordinates of k are in the reciprocal axes of the conventional cell.", "The remaining notes are on the crystal's structure and ground state.", "The gap of a halide in r²SCAN+rVV10 is typically 25 to 35% too narrow, by our tests.", "With spin–orbit coupling a gap in r²SCAN+rVV10 is usually too narrow, so it needn't be nearer the real one than the gap without."], "caution": "The crystal's structure or ground state is in some doubt; see the notes after the results.", "values": {"electron_mass_mₑ": 0.42, "electron_masses_by_direction_mₑ": {"along c": 0.18, "along a": 0.62, "along b": "over 50"}, "electron_density_of_states_mass_mₑ": 1.4, "effective_density_of_conduction_states_at_300_K_per_cm3": 4.2e+19, "conduction_bottom_at": "zone-boundary point k = (0.5, 0, 0.5)", "distance_to_the_next_conduction_band_eV": 0.0, "hole_mass_mₑ": 0.34, "hole_masses_by_direction_mₑ": {"along a": 0.18, "along c": 0.31, "along b": "over 50"}, "hole_density_of_states_mass_mₑ": 0.8, "effective_density_of_valence_states_at_300_K_per_cm3": 1.8e+19, "valence_top_at": "zone-boundary point k = (0.5, 0, 0.5)", "distance_to_the_next_valence_band_eV": 0.31}, "structure": {"cell": {"a": 5.545, "b": 26.937, "c": 5.887}, "sites": [["Rb", "2a", 0, 0, 0], ["Rb", "4d", 0, 0.1743, 0.1488], ["Sn", "4d", 0, 0.3961, 0.1165], ["Br", "4d", 0, 0.2929, -0.0197], ["Br", "4d", 0, 0.4154, 0.6591], ["Cl", "2b", 0, 0.5, 0.1611], ["Cl", "4d", 0, 0.1024, 0.6378]], "relaxed_in": "r²SCAN+rVV10", "starting_structure": "a calculated one from the Alexandria database"}, "ground_state": {"method": "r²SCAN+rVV10", "program": "dft", "energy_above_hull_meV_per_atom": 64, "magnetic_order": "none"}, "notes_on_the_results": {"notes": ["Electrons, whose edge lies at the zone-boundary point k = (0.5, 0, 0.5): 0.18 mₑ along c, 0.62 along a and over 2500 along b, with a harmonic mean of 0.42. Their density-of-states mass, with all bands and valleys, is 1.40 mₑ. At the edge's own wavevector, the next band lies 0.05 eV higher. Among the states within 0.1 eV of the edge, that vertical distance falls to zero.", "Holes, whose edge lies at the zone-boundary point k = (0.5, 0, 0.5): 0.18 mₑ along a, 0.31 along c and 14000 along b, with a harmonic mean of 0.34. Their density-of-states mass, with all bands and valleys, is 0.80 mₑ. At the edge's own wavevector, the next band lies 0.32 eV lower. Among the states within 0.1 eV of the edge, that vertical distance falls to about 0.31 eV.", "The remaining notes are on the crystal's structure and ground state.", "The crystal's relaxation moved far from the starting structure."]}, "run_times": {"this_property": ["r²SCAN+rVV10 single point with band energies, 6 runs (12 atoms, 25 k-points): from 15 s (bands at 33 k-points) to 28 s (bands at 320 k-points) on 16 vCPUs (Intel Xeon), summing to 2.2 min.", "r²SCAN+rVV10 single point with band energies (12 atoms, 25 k-points, bands at 2 k-points): 13 s on 4 vCPUs (Intel Xeon).", "BoltzTraP2, band interpolation and Boltzmann transport (12 atoms, 6 bands, 607 irreducible k-points): 9 s on 4 vCPUs (AMD EPYC).", "Together these used 37 vCPU-minutes."]}}